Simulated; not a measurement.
{"formula": "IrPd3Zn4", "space_group": "P4/mmm", "property": "relaxed structure and formation energy", "method": {"name": "r²SCAN", "program": "dft", "known_error": "On alloys and other crystals with few anions or none in our tests, it missed measured formation enthalpies by 0.05 eV per atom and volumes by 1.5% on average. Its competing phases and elements may have used any of our builds. Put on one zero, their energies agreed within 0.13 meV per atom in nine of ten, but about one magnetic run in fifty ended in another state."}, "notes": ["A learned potential took the relaxation's first steps, and DFT finished it. No distortion of lower symmetry was looked for, except any that an order of spins or orbitals brings, so the crystal may be unstable against one.", "The values with spin–orbit coupling rest on a further run, with no atom moved. All the others leave it out.", "The hull is built from a list of measured and predicted phases of these elements, in the same method. Most of those were relaxed by a learned potential and then loosely by DFT, which in a few left the potential's cell as it was.", "In our tests the cohesive energies of 22 transition metals missed by 0.4 eV per atom on average, and a compound carries its elements' errors in proportion.", "The states at the Fermi level are averaged over about 0.1 eV.", "A label such as Pd1 counts that element's sites, in the structure's order.", "The formation energy is relative to fcc Ir, fcc Pd (ferromagnetic in r²SCAN, unlike the real metal; the moments lower that metal by about 10 meV per Pd atom) and hcp Zn.", "Our list of phases has no other structure of this formula, so none was compared."], "values": {"formation_energy_eV_per_atom": -0.512, "energy_above_hull_meV_per_atom": 9, "cohesive_energy_eV_per_atom": 3.68, "band_gap_eV": 0.0, "states_at_fermi_level_per_eV_per_atom": 0.24, "unenhanced_sommerfeld_coefficient_mJ_per_K2_per_mol_of_atoms": 0.56, "density_g_per_cm3": 11.63, "volume_Å3_per_atom": 13.8, "magnetic_order": "none", "formation_energy_with_spin_orbit_eV_per_atom": -0.504, "band_gap_with_spin_orbit_eV": 0.0, "states_at_fermi_level_with_spin_orbit_per_eV_per_atom": 0.24, "dimensions_of_bonding": 3, "is_polar": false, "nearest_neighbours_Å": {"Ir–Zn": 2.59, "Pd–Zn": 2.61}, "neighbours": {"Ir": "8 Zn at 2.59 Å, 2 Pd at 2.98 Å and 4 Ir at 3.05 Å", "Pd1": "8 Zn at 2.62 Å and 6 Pd (2 at 2.96 and 4 at 3.05 Å)", "Pd2": "8 Zn (4 at 2.61 and 4 at 2.65 Å), 5 Pd (1 at 2.96 and 4 at 3.05 Å) and 1 Ir at 2.98 Å", "Zn1": "4 Ir at 2.59 Å, 4 Pd at 2.65 Å and 6 Zn (1 at 2.88, 1 at 3.01 and 4 at 3.05 Å)", "Zn2": "8 Pd (4 at 2.61 and 4 at 2.62 Å) and 6 Zn (1 at 2.99, 1 at 3.01 and 4 at 3.05 Å)"}, "lowest_mixture_of_other_formulas": [{"formula": "IrPd2Zn3", "space_group": "Cmmm", "share_of_atoms": 0.75, "formation_energy_eV_per_atom": -0.497, "structure_is_from": "our own calculations"}, {"formula": "PdZn", "space_group": "P4/mmm", "share_of_atoms": 0.25, "formation_energy_eV_per_atom": -0.596, "structure_is_from": "the Materials Project"}], "energy_above_that_mixture_meV_per_atom": 9}, "structure": {"cell": {"a": 3.048, "c": 11.886}, "sites": [["Ir", "1a", 0, 0, 0], ["Pd", "1b", 0, 0, 0.5], ["Pd", "2g", 0, 0, 0.2507], ["Zn", "2h", 0.5, 0.5, 0.1211], ["Zn", "2h", 0.5, 0.5, 0.374]], "relaxed_in": "r²SCAN", "before_relaxation": {"source": "a calculated one from the Alexandria database", "space_group": "P4/mmm", "cell": {"a": 3.094, "c": 11.962}, "sites": [["Ir", "1a", 0, 0, 0], ["Pd", "1b", 0, 0, 0.5], ["Pd", "2g", 0, 0, 0.2506], ["Zn", "2h", 0.5, 0.5, 0.1213], ["Zn", "2h", 0.5, 0.5, 0.374]]}}, "notes_on_the_results": {"notes": ["No lower state came from starting with parallel or opposed spins."]}, "run_times": {"relaxation_and_ground_state": ["The learned potential PET-MAD, first guess at the structure, which DFT may not use (8 atoms): 30 s on 4 vCPUs (AMD EPYC).", "r²SCAN single point, 10 runs: from 7 s (8 atoms, 256 k-points, light settings) to 29 s (16 atoms, 128 k-points, spin-polarised, light settings) on 4 vCPUs (AMD EPYC), summing to 2.7 min.", "r²SCAN relaxation (8 atoms, 324 k-points, 5 steps): 14 s on 4 vCPUs (AMD EPYC).", "r²SCAN single point with band energies (8 atoms, 392 k-points, bands at 196 k-points): 22 s on 4 vCPUs (AMD EPYC).", "r²SCAN single point with density of states (8 atoms, 200 k-points, 1,600-point k-mesh for the density of states): 18 s on 4 vCPUs (AMD EPYC).", "r²SCAN+SOC single point with density of states (8 atoms, 200 k-points, 1,600-point k-mesh for the density of states): 21 s on 16 vCPUs (AMD EPYC).", "Together these used 22 vCPU-minutes."]}}